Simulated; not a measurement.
{"series": "recombinative desorption, as the cover of the other sites changes (reaction: CH₃* + H* → CH₄(g); crystal: Ge; face: (001)-2×1; at facing atoms of two dimer rows (Ge–CH₃ and Ge–H))", "what_changes": "the cover of the other sites", "about": "These values are gathered from the members' own records, and the series may have further members that aren't given here. A pair of members is compared in the methods that have both. The methods disagree on it if two put it in opposite orders, each by more than any stated margin, and it's otherwise too close to tell if one is within that margin. Signs are counted likewise. A percentage is null where the mean size is within the margin. Agreement between methods doesn't show that they're right.", "quantities": [{"quantity": "the barrier from the lowest earlier minimum on the surface to the saddle, in eV", "methods_and_checks": [{"for": ["H"], "about": "Plane-wave PAW DFT on slabs in the DFT code, with no zero-point terms. A learned potential proposed the structures, r²SCAN+rVV10 converged them, and any other method is a single point on those. This sort of step missed our check against measurements. Against 6 measured barriers to the desorption of H₂ from Si, Ge and diamond, and of HCl and HBr from Ge, with zero-point terms added and the lowest of our mechanisms for each, r²SCAN+rVV10 was off by 0.33 eV on average (15% of their mean size), and too high in 4. On the same structures the error was 0.34 eV (15%) in HSE06-D3(BJ), 0.43 eV (19%) in rev-vdW-DF2, 0.49 eV (21%) in RPBE. Of 8 differences over 0.3 eV between those cases, r²SCAN+rVV10 had the right sign in 8, and was off by 0.63 eV (39%) on average. Most of the references rest on desorption peaks with an assumed prefactor, and are uncertain by about 15%. The largest misses, on diamond, are each for one mechanism. RPBE has no dispersion term, so can put a state that dispersion binds, as it does a large adsorbed molecule, far too high. The methods' agreement is therefore also counted without it. A value “on a cluster” is a hybrid's on the slab, corrected to the named method on a cluster that is cut from it, and so isn't independent of that hybrid's."}, {"for": ["none"], "about": "Plane-wave PAW DFT on slabs in the DFT code, with no zero-point terms. A learned potential proposed the structures, r²SCAN+rVV10 converged them, and any other method is a single point on those. This sort of step missed our check against measurements. Against 6 measured barriers to the desorption of H₂ from Si, Ge and diamond, and of HCl and HBr from Ge, with zero-point terms added and the lowest of our mechanisms for each, r²SCAN+rVV10 was off by 0.33 eV on average (15% of their mean size), and too high in 4. On the same structures the error was 0.34 eV (15%) in HSE06-D3(BJ), 0.43 eV (19%) in rev-vdW-DF2, 0.49 eV (21%) in RPBE. Of 8 differences over 0.3 eV between those cases, r²SCAN+rVV10 had the right sign in 8, and was off by 0.63 eV (39%) on average. Most of the references rest on desorption peaks with an assumed prefactor, and are uncertain by about 15%. The largest misses, on diamond, are each for one mechanism. RPBE has no dispersion term, so can put a state that dispersion binds, as it does a large adsorbed molecule, far too high. The methods' agreement is therefore also counted without it."}], "members": [{"member": "H", "r²SCAN+rVV10": 2.26, "HSE06-D3(BJ)": 2.41, "rev-vdW-DF2": 1.97, "RPBE": 2.15, "ωB97M-V on a cluster": 2.95}, {"member": "none", "r²SCAN+rVV10": 1.98, "HSE06-D3(BJ)": 2.07, "rev-vdW-DF2": 1.72, "RPBE": 1.91}], "agreement": {"margin": 0.03, "all methods but RPBE and ωB97M-V on a cluster": {"on_each_member's_sign": {"agree": 2, "disagree": 0}, "on_each_pair's_order": {"agree": 1, "disagree": 0}}, "all methods": {"on_each_member's_sign": {"agree": 2, "disagree": 0}, "on_each_pair's_order": {"agree": 1, "disagree": 0}}, "HSE06-D3(BJ) against r²SCAN+rVV10": {"on_each_member's_sign": {"agree": 2, "disagree": 0}, "on_each_pair's_order": {"agree": 1, "disagree": 0}, "mean_difference": 0.12, "mean_absolute_difference_as_percent_of_the_mean_size": 5.7, "mean_absolute_difference_in_changes_between_members_as_percent_of_their_mean_size": 21.4}, "rev-vdW-DF2 against r²SCAN+rVV10": {"on_each_member's_sign": {"agree": 2, "disagree": 0}, "on_each_pair's_order": {"agree": 1, "disagree": 0}, "mean_difference": -0.275, "mean_absolute_difference_as_percent_of_the_mean_size": 13.0, "mean_absolute_difference_in_changes_between_members_as_percent_of_their_mean_size": 10.7}, "RPBE against r²SCAN+rVV10": {"on_each_member's_sign": {"agree": 2, "disagree": 0}, "on_each_pair's_order": {"agree": 1, "disagree": 0}, "mean_difference": -0.09, "mean_absolute_difference_as_percent_of_the_mean_size": 4.2, "mean_absolute_difference_in_changes_between_members_as_percent_of_their_mean_size": 14.3}}}, {"quantity": "the largest rise on the whole way from the reactants to the products, any desorption included, in eV", "methods_and_checks": [{"for": ["H"], "about": "Plane-wave PAW DFT on slabs in the DFT code, with no zero-point terms. A learned potential proposed the structures, r²SCAN+rVV10 converged them, and any other method is a single point on those. This sort of step missed our check against measurements. Against 6 measured barriers to the desorption of H₂ from Si, Ge and diamond, and of HCl and HBr from Ge, with zero-point terms added and the lowest of our mechanisms for each, r²SCAN+rVV10 was off by 0.33 eV on average (15% of their mean size), and too high in 4. On the same structures the error was 0.34 eV (15%) in HSE06-D3(BJ), 0.43 eV (19%) in rev-vdW-DF2, 0.49 eV (21%) in RPBE. Of 8 differences over 0.3 eV between those cases, r²SCAN+rVV10 had the right sign in 8, and was off by 0.63 eV (39%) on average. Most of the references rest on desorption peaks with an assumed prefactor, and are uncertain by about 15%. The largest misses, on diamond, are each for one mechanism. RPBE has no dispersion term, so can put a state that dispersion binds, as it does a large adsorbed molecule, far too high. The methods' agreement is therefore also counted without it. A value “on a cluster” is a hybrid's on the slab, corrected to the named method on a cluster that is cut from it, and so isn't independent of that hybrid's."}, {"for": ["none"], "about": "Plane-wave PAW DFT on slabs in the DFT code, with no zero-point terms. A learned potential proposed the structures, r²SCAN+rVV10 converged them, and any other method is a single point on those. This sort of step missed our check against measurements. Against 6 measured barriers to the desorption of H₂ from Si, Ge and diamond, and of HCl and HBr from Ge, with zero-point terms added and the lowest of our mechanisms for each, r²SCAN+rVV10 was off by 0.33 eV on average (15% of their mean size), and too high in 4. On the same structures the error was 0.34 eV (15%) in HSE06-D3(BJ), 0.43 eV (19%) in rev-vdW-DF2, 0.49 eV (21%) in RPBE. Of 8 differences over 0.3 eV between those cases, r²SCAN+rVV10 had the right sign in 8, and was off by 0.63 eV (39%) on average. Most of the references rest on desorption peaks with an assumed prefactor, and are uncertain by about 15%. The largest misses, on diamond, are each for one mechanism. RPBE has no dispersion term, so can put a state that dispersion binds, as it does a large adsorbed molecule, far too high. The methods' agreement is therefore also counted without it."}], "members": [{"member": "H", "r²SCAN+rVV10": 2.26, "HSE06-D3(BJ)": 2.41, "rev-vdW-DF2": 1.97, "RPBE": 2.15, "ωB97M-V on a cluster": 2.95}, {"member": "none", "r²SCAN+rVV10": 1.98, "HSE06-D3(BJ)": 2.07, "rev-vdW-DF2": 1.72, "RPBE": 1.91}], "agreement": {"margin": 0.03, "all methods but RPBE and ωB97M-V on a cluster": {"on_each_member's_sign": {"agree": 2, "disagree": 0}, "on_each_pair's_order": {"agree": 1, "disagree": 0}}, "all methods": {"on_each_member's_sign": {"agree": 2, "disagree": 0}, "on_each_pair's_order": {"agree": 1, "disagree": 0}}, "HSE06-D3(BJ) against r²SCAN+rVV10": {"on_each_member's_sign": {"agree": 2, "disagree": 0}, "on_each_pair's_order": {"agree": 1, "disagree": 0}, "mean_difference": 0.12, "mean_absolute_difference_as_percent_of_the_mean_size": 5.7, "mean_absolute_difference_in_changes_between_members_as_percent_of_their_mean_size": 21.4}, "rev-vdW-DF2 against r²SCAN+rVV10": {"on_each_member's_sign": {"agree": 2, "disagree": 0}, "on_each_pair's_order": {"agree": 1, "disagree": 0}, "mean_difference": -0.275, "mean_absolute_difference_as_percent_of_the_mean_size": 13.0, "mean_absolute_difference_in_changes_between_members_as_percent_of_their_mean_size": 10.7}, "RPBE against r²SCAN+rVV10": {"on_each_member's_sign": {"agree": 2, "disagree": 0}, "on_each_pair's_order": {"agree": 1, "disagree": 0}, "mean_difference": -0.09, "mean_absolute_difference_as_percent_of_the_mean_size": 4.2, "mean_absolute_difference_in_changes_between_members_as_percent_of_their_mean_size": 14.3}}}, {"quantity": "the reaction energy, in eV", "methods_and_checks": [{"for": ["H"], "about": "Plane-wave PAW DFT on slabs in the DFT code, with no zero-point terms. A learned potential proposed the structures, r²SCAN+rVV10 converged them, and any other method is a single point on those. This sort of step missed our check against measurements. Against 6 measured barriers to the desorption of H₂ from Si, Ge and diamond, and of HCl and HBr from Ge, with zero-point terms added and the lowest of our mechanisms for each, r²SCAN+rVV10 was off by 0.33 eV on average (15% of their mean size), and too high in 4. On the same structures the error was 0.34 eV (15%) in HSE06-D3(BJ), 0.43 eV (19%) in rev-vdW-DF2, 0.49 eV (21%) in RPBE. Of 8 differences over 0.3 eV between those cases, r²SCAN+rVV10 had the right sign in 8, and was off by 0.63 eV (39%) on average. Most of the references rest on desorption peaks with an assumed prefactor, and are uncertain by about 15%. The largest misses, on diamond, are each for one mechanism. RPBE has no dispersion term, so can put a state that dispersion binds, as it does a large adsorbed molecule, far too high. The methods' agreement is therefore also counted without it. A value “on a cluster” is a hybrid's on the slab, corrected to the named method on a cluster that is cut from it, and so isn't independent of that hybrid's."}, {"for": ["none"], "about": "Plane-wave PAW DFT on slabs in the DFT code, with no zero-point terms. A learned potential proposed the structures, r²SCAN+rVV10 converged them, and any other method is a single point on those. This sort of step missed our check against measurements. Against 6 measured barriers to the desorption of H₂ from Si, Ge and diamond, and of HCl and HBr from Ge, with zero-point terms added and the lowest of our mechanisms for each, r²SCAN+rVV10 was off by 0.33 eV on average (15% of their mean size), and too high in 4. On the same structures the error was 0.34 eV (15%) in HSE06-D3(BJ), 0.43 eV (19%) in rev-vdW-DF2, 0.49 eV (21%) in RPBE. Of 8 differences over 0.3 eV between those cases, r²SCAN+rVV10 had the right sign in 8, and was off by 0.63 eV (39%) on average. Most of the references rest on desorption peaks with an assumed prefactor, and are uncertain by about 15%. The largest misses, on diamond, are each for one mechanism. RPBE has no dispersion term, so can put a state that dispersion binds, as it does a large adsorbed molecule, far too high. The methods' agreement is therefore also counted without it."}], "members": [{"member": "H", "r²SCAN+rVV10": 1.33, "HSE06-D3(BJ)": 1.39, "rev-vdW-DF2": 1.16, "RPBE": 0.84}, {"member": "none", "r²SCAN+rVV10": 0.52, "HSE06-D3(BJ)": 0.44, "rev-vdW-DF2": 0.2, "RPBE": -0.13}], "agreement": {"margin": 0.03, "all methods but RPBE": {"on_each_member's_sign": {"agree": 2, "disagree": 0}, "on_each_pair's_order": {"agree": 1, "disagree": 0}}, "all methods": {"on_each_member's_sign": {"agree": 1, "disagree": 1}, "on_each_pair's_order": {"agree": 1, "disagree": 0}}, "HSE06-D3(BJ) against r²SCAN+rVV10": {"on_each_member's_sign": {"agree": 2, "disagree": 0}, "on_each_pair's_order": {"agree": 1, "disagree": 0}, "mean_difference": -0.01, "mean_absolute_difference_as_percent_of_the_mean_size": 7.6, "mean_absolute_difference_in_changes_between_members_as_percent_of_their_mean_size": 17.3}, "rev-vdW-DF2 against r²SCAN+rVV10": {"on_each_member's_sign": {"agree": 2, "disagree": 0}, "on_each_pair's_order": {"agree": 1, "disagree": 0}, "mean_difference": -0.245, "mean_absolute_difference_as_percent_of_the_mean_size": 26.5, "mean_absolute_difference_in_changes_between_members_as_percent_of_their_mean_size": 18.5}, "RPBE against r²SCAN+rVV10": {"on_each_member's_sign": {"agree": 1, "disagree": 1}, "on_each_pair's_order": {"agree": 1, "disagree": 0}, "mean_difference": -0.57, "mean_absolute_difference_as_percent_of_the_mean_size": 61.6, "mean_absolute_difference_in_changes_between_members_as_percent_of_their_mean_size": 19.8}}}]}